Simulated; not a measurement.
{"defect": "Ti in place of Al", "place": "0.0 Å into the amorphous InGa₃Zn₂O₈ from interface 1, amorphous InGa₃Zn₂O₈ under amorphous Al₂O₃", "stack": "amorphous Al₂O₃ on amorphous InGa₃Zn₂O₈", "series": ["an impurity on one Al site of amorphous Al₂O₃ (at atom Al149) in a stack of amorphous Al₂O₃ on amorphous InGa₃Zn₂O₈, by its element"], "model": "The clean cell has 270 atoms and is 11.0 × 11.0 Å in the plane. It repeats 14 Å of amorphous InGa₃Zn₂O₈ and 11 Å of amorphous Al₂O₃, with no vacuum. The periodic stack has 14 Å of amorphous InGa₃Zn₂O₈ and 11 Å of amorphous Al₂O₃, with two abrupt interfaces and no hydrogen. Both glasses were melted and quenched together, with walls to keep their cations from mixing, on the learned potential NEP89, and then annealed on the learned potential PET-MAD, while a restraint kept the layers from polarising along the normal. This one was chosen from 8 that r²SCAN relaxed, by their energies, gaps, built-in fields and odd coordinations. It was quenched as InGaZnO₄, and Ga then replaced half of the In, evenly in depth and on the sites with fewer neighbours. r²SCAN aged it by keeping whichever of 1022 local disturbances lowered it, and relaxed its atoms and its period at a fixed area. The glass rearranged on that replacement, with atoms moving by up to 2.2 Å, so a site may have other neighbours than in the InGaZnO₄ stack. It is one model of many possible local structures.", "method": "Plane-wave PAW DFT in our DFT code, with waves that fade out about a cutoff of 510 eV and end at 561, the one k-point (¼, ¼, ¼) and 0.01 eV of Gaussian smearing. The meta-GGA r²SCAN and the screened hybrid HSE06 each relaxed all the atoms, at a fixed lattice. The learned potential PET-MAD, which knows no charge, relaxed 40 starts near this site and proposed 6 forms. Rough neutral single points, and then the relaxed states' orbitals, suggested which charges could be stable with the Fermi level between about 0.0 and 4.5 eV on HSE06's scale below. No charge past ±4 was tried, nor past ±2 in a cell that differs from the clean one only by an O atom or an added H. r²SCAN relaxed the likeliest forms, and some that were built by rule, with the charge +1 or 0. In each charge that it held, it also relaxed any new form among the lowest two that another learned potential found from those forms and 32 or more distortions. That search had two rounds, whose starts and forms are counted together, repeats included. The second had more and other distortions, and handed up to twice as many forms to r²SCAN. HSE06 relaxed the lowest of them and further starts, with the charge +1, 0 or −1. Each charge's lowest state was then solved again, in every functional, with a free spin and a search for lower electronic states. A charge counts only if it stays at the defect. Its periodic images are removed by this study's own solution of Komsa and Pasquarello's model, with a Gaussian charge and a fitted dipole between layers of calculated permittivity, lined up at the far atoms. As a check, HSE06 relaxed each state again in a cell of twice the area, without that search. A layer's band edges are calculated apart, in the same functional on a k-mesh, and lined up by the potential at its inner atoms. They are the bulk material's, and lack a thin layer's confinement, though a monolayer's are those of the lone sheet. A crystal's have r²SCAN's shift from spin–orbit coupling, which nothing else has, and a glass's lie in the tails of its bands. No energy has vibrations or temperature.", "known_errors": "Against 10 measured levels of dangling bonds at Si and SiC under SiO₂, HSE06 was 0.58 eV off on average (28% of the gap). That failed our check, as it did no better between like cases than predicting no change. On Si its +1/0 levels were on average 0.31 eV too low (28%), and its 0/−1 levels 0.13 eV too high (12%). On SiC those of a C adatom over a second-layer C, which may not be the measured centre, were 2.01 eV too high (62%). Against 46 measured levels of main-group defects in bulk crystals, placed in the middle of such stacks' channels, HSE06 gave a value for 43, and was 0.13 eV off on average (7% of the gap). That missed our marks, but beat predicting no change between like cases. Against 24 measured levels of transition metals placed likewise, HSE06 was 0.18 eV off on average (13% of the gap). That passed our check. Against 9 measured levels in insulators, which are less surely assigned, HSE06 gave a value for 7, and was 0.54 eV off on average (8% of the insulator's calculated gap), mostly too low. That missed our marks, but beat predicting no change between like cases. Against 36 measured valence offsets at insulators, HSE06 was 0.73 eV off on average (36% of their size), mostly too low. That missed our marks, but beat predicting no change between like cases. HSE06's isotropic hyperfine couplings were a median of 22% from 9 measured ones. That missed our marks, but beat predicting no change between like cases. A 4×4 k-mesh moved r²SCAN's formation energies of seven defects by up to 0.03 eV (about 1%) in a stack on Si that is 12 Å wide, and a Si vacancy's by 0.18 eV (about 5%) in one of 11 Å. The search for forms had one round unless the method says two, and it can miss a lower one, above all in a glass. After one round, a harder search put some charge over 0.1 eV lower in r²SCAN in 18 of 70 random defects, by 0.55 eV on average (19% of those formation energies) and up to 1.3. After two, a third round did so in 8 of 50 others, by 0.47 eV on average (23% of those formation energies) and up to 1.0. A state with fewer than two unpaired electrons had our DFT code's light search for lower electronic states, and its standard one lowered none of 180 such states. In 139 defects, VASP's r²SCAN levels on the same structures differed by 0.02 eV on average (0.8% of the first layer's HSE06 gap).", "notes": ["A level within about 1 eV of an edge of amorphous InGa₃Zn₂O₈ may be that of a carrier which the glass traps by itself, beside the defect.", "In HSE06 the valence band of amorphous Al₂O₃ reaches into the gap of amorphous InGa₃Zn₂O₈, to 0.26 eV, so a level or a Fermi level under that lies in that band.", "At a level outside the gap of amorphous InGa₃Zn₂O₈, one of the two charges would in time give its carrier to those bands. It stays at the defect here, since this thin cell's gap is wider or its own atoms hold it."], "conventions": "Edges, levels and orbitals count from each functional's own valence edge of amorphous InGa₃Zn₂O₈, where that layer comes nearest to the defect. A formation energy has the Fermi level there, and exchanges atoms with hcp Ti and fcc Al. A solid element has its r²SCAN structure, a dense k-mesh, and no spin unless it's Cr, Mn, Fe, Co or Ni. A hybrid's energy for a metal is a doubtful zero, as the program often warned there of an unstable state, and its search lowered Co and Ni by 0.1 to 0.3 eV an atom. Atoms keep their numbers in the clean stack. The near atoms' places count from the defect's centre, with z across the layers. Each is at its periodic image nearest that, so a bond may cross the cell's edge. An IAO charge is an atom's charge in our DFT code's intrinsic atomic orbitals. A distortion includes any shift of whole layers against each other, which so small a cell can exaggerate.", "the_site_in_the_clean_stack_in_HSE06": {"atoms": [{"atom": "Al149", "bonds_angstrom": ["O 1.750", "O 1.772", "O 1.779", "O 1.845", "O 2.184"], "iao_charge": 1.29}]}, "band_edges_eV": {"HSE06": {"amorphous InGa₃Zn₂O₈": {"valence": 0.0, "conduction": 2.86}, "amorphous Al₂O₃": {"valence": 0.26, "conduction": 5.7}}, "HISS": {"amorphous InGa₃Zn₂O₈": {"valence": 0.0, "conduction": 3.81}, "amorphous Al₂O₃": {"valence": 0.2, "conduction": 6.71}}, "TASK": {"amorphous InGa₃Zn₂O₈": {"valence": 0.0, "conduction": 2.71}, "amorphous Al₂O₃": {"valence": 0.15, "conduction": 6.27}}, "r²SCAN": {"amorphous InGa₃Zn₂O₈": {"valence": 0.0, "conduction": 1.71}, "amorphous Al₂O₃": {"valence": 0.19, "conduction": 4.57}}}, "lowest held charges as the Fermi level rises through the gap of amorphous InGa₃Zn₂O₈": {"HSE06": ["+1"], "HISS": ["+1"], "TASK": ["+1"], "r²SCAN": ["+1"]}, "charge_transition_levels": [{"charges": "+1/0", "eV": {"HSE06": 3.73, "HISS": 3.98, "TASK": 3.16}, "against amorphous InGa₃Zn₂O₈": {"over the conduction edge": ["HSE06", "HISS", "TASK"]}, "in_HSE06": {"both_charges_can_be_the_lowest": true, "from the edges of amorphous InGa₃Zn₂O₈, eV": {"over_valence": 3.73, "under_conduction": -0.87}, "from the edges of amorphous Al₂O₃, eV": {"over_valence": 3.47, "under_conduction": 1.97}, "at the fixed atoms of charge 0": {"vertical_level_eV": 2.43, "relaxation_energy_eV": 1.3}, "eV in a cell of twice the area": 3.72}}], "charge_states": [{"charge": "+1", "formation_energy_eV": {"HSE06": -3.14, "HISS": -3.72, "r²SCAN": -2.1}, "in_HSE06": {"net_spin_moment_mu_B": 0, "atoms": [{"atom": "Ti271", "bonds_angstrom": {"O105": 1.826, "O130": 1.838, "O134": 1.844, "O204": 1.865, "O82": 2.07}, "iao_charge": 1.59}], "new_bonds_angstrom": {"O82–Ti271": 2.07, "O105–Ti271": 1.83, "O130–Ti271": 1.84, "O134–Ti271": 1.84, "O204–Ti271": 1.86}, "largest_move_of_a_host_atom_angstrom": {"within 5 Å": 0.14, "beyond": 0.21}, "localised_orbitals": [{"eV": 4.55, "spin": "both", "filling": 0.0, "share_on_the_near_atoms": 0.67, "largest_shares": {"Ti271": 0.46}}, {"eV": 4.93, "spin": "both", "filling": 0.0, "share_on_the_near_atoms": 0.51, "largest_shares": {"Ti271": 0.36}}, {"eV": 5.07, "spin": "both", "filling": 0.0, "share_on_the_near_atoms": 0.56, "largest_shares": {"Ti271": 0.42}}], "included_correction_for_periodic_images_eV": 0.08, "near_atoms_angstrom": {"Ti271": [0.01, 0.04, -0.06], "O134": [-1.66, 0.01, 0.71], "O204": [1.31, -1.29, 0.08], "O130": [-0.19, -0.4, -1.83], "O105": [0.57, 1.68, -0.64], "O82": [0.79, 0.29, 1.85], "Al172": [1.43, -1.49, 1.9], "O229": [-0.57, -2.07, 1.89], "Al171": [-1.37, -0.52, 2.51], "Ga8": [1.0, -2.63, -1.1], "Al169": [0.61, 3.09, 0.4], "In40": [0.64, 1.41, -2.79], "O117": [-0.81, -2.92, -1.09], "Al153": [2.47, 1.13, 1.94], "In31": [-2.01, -1.44, -2.26], "Al179": [-3.37, 0.07, -0.1], "O112": [-2.95, 0.42, -1.78]}}, "change of HSE06's formation energy in a cell of twice the area, eV": 0.0}, {"charge": "0", "formation_energy_eV": {"HSE06": 0.59, "HISS": 0.26}, "in_HSE06": {"net_spin_moment_mu_B": 1, "atoms": [{"atom": "Ti271", "bonds_angstrom": {"O134": 1.901, "O204": 1.904, "O105": 1.91, "O130": 2.014, "O82": 2.161}, "iao_charge": 1.4}], "new_bonds_angstrom": {"O82–Ti271": 2.16, "O105–Ti271": 1.91, "O130–Ti271": 2.01, "O134–Ti271": 1.9, "O204–Ti271": 1.9}, "largest_move_of_a_host_atom_angstrom": {"within 5 Å": 0.2, "beyond": 0.05}, "hirshfeld_spins": {"Ti271": 0.82}, "hyperfine_couplings_MHz": [{"atom": "In40", "isotope": "In-115", "isotropic": 703.2, "principal_values": [697.5, 700.3, 711.7]}, {"atom": "Ti271", "isotope": "Ti-47", "isotropic": 22.9, "principal_values": [6.1, 10.7, 51.9]}, {"atom": "In31", "isotope": "In-115", "isotropic": -11.2, "principal_values": [-12.5, -11.8, -9.4]}, {"atom": "O105", "isotope": "O-17", "isotropic": -2.9, "principal_values": [-7.1, -1.7, 0.0]}], "localised_orbitals": [{"eV": 2.95, "spin": "up", "filling": 1.0, "share_on_the_near_atoms": 0.95, "largest_shares": {"Ti271": 0.75}}], "included_correction_for_periodic_images_eV": 0.0, "near_atoms_angstrom": {"Ti271": [0.0, 0.0, 0.0], "O134": [-1.73, 0.08, 0.79], "O204": [1.42, -1.26, 0.11], "O105": [0.49, 1.69, -0.74], "O130": [-0.06, -0.54, -1.94], "O82": [0.78, 0.26, 2.0], "O229": [-0.57, -2.05, 1.85], "Al172": [1.45, -1.51, 1.91], "Al171": [-1.35, -0.49, 2.52], "Ga8": [0.96, -2.48, -1.15], "Al169": [0.59, 3.05, 0.31], "In40": [0.61, 1.36, -2.8], "O117": [-0.81, -2.96, -1.1], "In31": [-1.95, -1.42, -2.24], "Al153": [2.45, 1.12, 1.96], "Al179": [-3.36, 0.08, -0.08], "O112": [-2.9, 0.43, -1.75]}}, "change of HSE06's formation energy in a cell of twice the area, eV": -0.01}], "to_add_to_HSE06's_formation_energies_eV": {"with Al from amorphous Al₂O₃ that is in equilibrium with the element O": -7.49}, "charges_tried_and_not_held": {"HSE06": {"−1": "an electron lay in the stack's own empty states, wholly or in part"}, "r²SCAN": {"0": "an electron lay in the stack's own empty states, wholly or in part"}}, "agreement_of_the_functionals": {"formation_energies_of_one_sign": "2 of 2"}, "run_times": ["r²SCAN relaxation in our DFT code, 6 runs (270 atoms): 85 to 845 s each on 16 vCPUs (AMD EPYC, Intel Xeon).", "search of the defect's forms with the learned potential PET-MAD, 2 runs (270 atoms): 259 to 360 s each on 16 vCPUs (AMD EPYC, Intel Xeon).", "r²SCAN single point with a search for lower states in our DFT code, 2 runs (270 atoms): 137 to 237 s each on 16 vCPUs (AMD EPYC).", "r²SCAN rough single points on the proposed forms in our DFT code, 2 runs (270 atoms): 82 s each on 16 vCPUs (AMD EPYC).", "relaxations with a learned potential, and not DFT, 2 runs (270 atoms): 4 to 14 s each on one shared H100.", "HSE06 relaxation in our DFT code, 2 runs (270 to 540 atoms): 25 to 29 s each on one H200.", "HSE06 single point with a search for lower states in our DFT code (270 atoms): 588 s on 32 vCPUs (AMD EPYC).", "HSE06 relaxation in our DFT code, 2 runs (270 atoms): 779 to 1,533 s each on 16 vCPUs (Intel Xeon).", "HSE06 relaxation in our DFT code (270 atoms): 756 s on 32 vCPUs (AMD EPYC).", "HSE06 single point with a search for lower states in our DFT code, 3 runs (270 atoms): 38 to 61 s each on one H100.", "HISS single point with a search for lower states in our DFT code, 2 runs (270 atoms): 77 to 86 s each on one H100.", "HISS single point with a search for lower states in our DFT code (270 atoms): 559 s on 32 vCPUs (AMD EPYC).", "TASK single point with a search for lower states in our DFT code, 2 runs (270 atoms): 16 to 19 s each on one H100.", "TASK single point with a search for lower states in our DFT code (270 atoms): 145 s on 16 vCPUs (AMD EPYC).", "HSE06 relaxation in our DFT code, 2 runs (540 atoms): 45 to 143 s each on one H100."]}